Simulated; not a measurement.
{"formula": "Ca3Al2N4", "space_group": "C2/c", "property": "point defect", "of": {"defect": "La on Ca's site", "site": ["Ca", "8f", 0.1157, 0.362, 0.546]}, "method": {"name": "r²SCAN supercell at one k-point, searched from several starting structures in PBEsol, corrected for its size, and set against HSE06's band edges", "program": "VASP 6.6.1, with our DFT code for the band edges and the permittivity, and pydefect 0.10.1 for the correction", "known_error": "Twenty donors' levels were 0.15 eV from measured ones on average, but the seven deeper than 0.1 eV were 0.4 off and the worst 1.4; formation energies were 0.5 eV off for Schottky and Frenkel pairs, nearly all in halides, and a like calculation of neutral oxygen vacancies was 0.8 eV off."}, "notes": ["Where La has a partly filled d or f shell, its levels are less sure, since r²SCAN misplaces such a shell.", "The remaining notes are on the crystal's structure and ground state.", "The gap in r²SCAN is typically 20 to 30% too narrow, by our tests."], "caution": "Some of these results are doubtful; see the notes after them.", "values": {"host_band_gap_eV": 3.75, "stable_charges": [1, 0], "further_charges_may_be_stable": true, "transition_levels": [{"charges": "+1/0", "above_valence_band_eV": null, "below_conduction_band_eV": null}], "formation_energy_with_fermi_level_at_valence_band_top_eV": {"+1": -1.67, "0": null}, "formation_energy_with_fermi_level_in_mid_gap_eV": 0.2, "growth_for_these_energies": {"favours_the_defect": "most", "chemical_potentials_from_elements_at_0_K_eV": {"La": -0.61, "Ca": -0.12}, "in_equilibrium_with": ["solid Ca₃Al₃N₅ from the Materials Project", "solid Ca₂N from the Materials Project", "solid La₂AlN₃ (structure by analogy)"]}, "unpaired_electrons": {"+1": 0, "0": 1}}, "structure": {"cell": {"a": 10.553, "b": 8.23, "c": 5.495, "beta": 92.14}, "sites": [["Ca", "4e", 0, 0.1014, 0.25], ["Ca", "8f", 0.1157, 0.362, 0.546], ["Al", "8f", 0.2047, 0.1187, 0.912], ["N", "8f", 0.1221, 0.319, 0.0194], ["N", "8f", 0.1632, 0.0734, 0.5817]], "relaxed_in": "r²SCAN", "starting_structure": "a measured one from the Crystallography Open Database"}, "ground_state": {"method": "r²SCAN", "program": "our DFT code", "energy_above_hull_meV_per_atom": 0, "magnetic_order": "none"}, "notes_on_the_results": {"notes": ["Charges from +1 to −1 were calculated, in a supercell of 72 atoms whose images lie 9.9 Å apart. There, at one mean-value k-point, away from Γ, VASP relaxed ten defect structures with PBEsol, and then, with r²SCAN, the best at each charge that the defect held. A relaxation stops, often at its first step in the second functional, once it is predicted to gain under 4 meV more in the first or 8 meV in the second, and that gain is counted. One that runs out of steps may have up to 50 meV left. The size correction (after Kumagai and Oba) uses a static permittivity of 15 to 20 by axis. Of two sites it is on the one that is lowest at a charge of +1, by 0.50 eV in PBEsol. Its other charges were started only there, and on another site its levels may differ.", "Aligned by the mean electrostatic potential, HSE06's valence-band top lies 0.57 eV below r²SCAN's, and its conduction-band bottom 0.23 eV above r²SCAN's, whose gap is 2.95 eV with the supercell's settings. Unless it is said below, a deep level stays put while those edges move, so its depth changes by that edge's shift.", "At a charge of +1, it has 6 N at 2.47 to 2.93 Å, 2 Al at 2.90 to 3.03 Å and 1 Ca at 3.05 Å, where Ca had 6 N at 2.43 to 2.92 Å, 2 Al at 2.84 to 2.97 Å and 1 Ca at 2.93 Å. At a charge of −1, it has 6 N at 2.55 to 2.94 Å, 2 Al at 2.94 to 3.07 Å and 1 Ca at 3.01 Å, where Ca had 6 N at 2.43 to 2.92 Å, 2 Al at 2.84 to 2.97 Å and 1 Ca at 2.93 Å. At a charge of 0 the defect has the localised electron. 37% of its orbital is on one La, with 32% in all on four Ca nearby. The La's 7 bonds to N, of 2.47 to 3.46 Å, change by between −0.01 and +0.08 Å.", "The following capture's numbers are only for information, and aren't settled, since the energy of one of its two charges isn't. At a charge of 0 the defect can capture a hole from the valence-band top, which frees 3.14 eV. The atoms then move, by 1.3 amu^½ Å in mass-weighted distance, and give 0.43 eV to phonons, so the emission peaks at 2.70 eV. Of that relaxation, 0.24 eV is the correction for the cell's size, mostly for the ions' polarisation beyond it. The motion and its forces are only those within the cell. By the forces that set off that motion, the phonons' mean energy is 58 meV, and so the Huang–Rhys factor is 7.5. That makes the band 0.37 eV wide at half its height in the cold, and 0.42 eV at 300 K. The two states' parabolas cross 4.2 eV up, which is the classical barrier to capture without light. Any error in HSE06's gap passes into these energies.", "At a charge of 0 the electron settles on La, whose empty 4f levels r²SCAN puts too low, so that charge's energy and levels aren't settled. The energy at a charge of −1 turns on whether one of its orbitals shifts with a band edge from r²SCAN to HSE06, so neither that nor its levels are settled. Whether a charge more negative than 0 is stable isn't known, since that turns on an energy that this method can't give.", "These numbers aren't settled, and are only for information. With the Fermi level at the valence-band top, the formation energy came out at 1.47 eV at a charge of 0 and 5.14 eV at −1. A localised carrier's energy is from an orbital of the distorted cell without it, and moves with its band edge from r²SCAN to HSE06. Counted from the valence-band top, the runs put the level (+1/0) at 3.14 eV and the level (0/−1) at 3.68 eV.", "N₂ is taken as no richer than at 1000 K and 1 bar, and all else is at 0 K. With the Fermi level less than 1.67 eV above the valence-band top its energy is below zero, so it would form until it had pushed the Fermi level back.", "Only the nearest neighbours are listed, so longer bonds may be left out. HSE06 often makes so wide a gap too narrow, by a few tenths of an eV or, in the widest, by over 2 eV, so levels may lie further from one edge or both than is given, and one just inside the true gap may be missed. The edges' error also passes into the formation energies of charged states, and of those with a shallow or localised carrier.", "Another form of this crystal is 5 meV per atom lower, so this one may be unstable to a distortion that this supercell can't hold."]}, "run_times": {"this_property": ["Our DFT code, r²SCAN single point (18 atoms, 48 k-points): 7 s on 4 vCPUs (AMD EPYC).", "Our DFT code, HSE06 single point with band energies (18 atoms, 50 k-points, bands at 2 k-points): 86 s on 16 vCPUs (AMD EPYC).", "Our DFT code, r²SCAN single point with band energies (18 atoms, 90 k-points, bands at 4 k-points): 13 s on 4 vCPUs (AMD EPYC).", "Our DFT code, r²SCAN DFPT Γ-point phonons, permittivity and Born charges with their ground state (18 atoms, 72 k-points, further k-points of its own for the field's response): 33 s on 16 vCPUs (AMD EPYC).", "pydefect, finite-size charge corrections, 16 runs: 2 to 3 s each on 4 vCPUs, summing to 38 s.", "Its runs, timed or not, include those on the perfect crystal, and any on an element, but not those behind its hull of competing phases."]}}